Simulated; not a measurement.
{"formula": "MgHgSeS", "space_group": "R3m", "property": "Seebeck coefficient against doping and temperature", "of": {"carriers": "holes"}, "method": {"name": "Boltzmann equation at a constant relaxation time, on r²SCAN's bands with spin–orbit coupling and without rVV10", "program": "The DFT code and BoltzTraP2 26.3.1", "known_error": "In our tests on 18 doped crystals with gaps under 1 eV in r²SCAN, it missed 76 measured coefficients by 24 μV/K in the median, and nine in ten by under 100."}, "notes": ["BoltzTraP2 interpolated the bands from 144 k-points that symmetry leaves distinct, and misses further points near the edges by about 1 meV.", "Each mass is that of one parabolic band with as many holes and the same conductivity or Seebeck coefficient. Those are of the holes alone, and count the undoped crystal's own among them.", "While one sign of carrier conducts, the coefficient depends on how the relaxation time changes with energy, and not on its length. The second set of values has scattering in proportion to the density of states, which in doped crystals missed measurements by more, nearly always falling short, and sometimes had the wrong sign.", "Doping only moves the Fermi level in the static crystal's bands, which is crude at 10²¹ per cm³. Phonon drag and polarons are left out, and whether the crystal can be so doped or so heated isn't calculated.", "The remaining notes are on the crystal's structure and ground state.", "Without spin–orbit coupling, a narrow gap in r²SCAN+rVV10 of a compound of Sb, Te, Hg or Tl can be too wide as well as too narrow."], "caution": "Some of these results are doubtful; see the notes after them.", "values": {"net_doping_per_cm3": [1e+18, 1e+19, 1e+20, 1e+21], "seebeck_coefficient_microvolt_per_K": {"300 K": [456, 267, 125, 52], "600 K": [590, 397, 218, 91], "900 K": [191, 461, 280, 121]}, "seebeck_coefficient_with_scattering_by_density_of_states_microvolt_per_K": {"300 K": [355, 167, 44, 33], "600 K": [434, 291, 125, 59], "900 K": [-431, 192, 189, 81]}, "seebeck_coefficient_by_axis_microvolt_per_K": {"a": {"300 K": [455, 267, 125, 52], "600 K": [591, 397, 218, 91], "900 K": [263, 463, 280, 121]}, "c": {"300 K": [461, 271, 118, 38], "600 K": [558, 387, 206, 80], "900 K": [-398, 373, 271, 129]}}, "conductivity_over_relaxation_time_1e18_per_ohm_m_s": {"300 K": [0.052, 0.49, 3.6, 25], "600 K": [0.035, 0.34, 3.1, 25], "900 K": [0.053, 0.3, 2.8, 25]}, "conductivity_over_relaxation_time_by_axis_1e18_per_ohm_m_s": {"a": {"300 K": [0.076, 0.72, 5.3, 37], "600 K": [0.051, 0.5, 4.5, 37], "900 K": [0.071, 0.43, 4.1, 36]}, "c": {"300 K": [0.0041, 0.039, 0.29, 1.6], "600 K": [0.0027, 0.027, 0.24, 1.6], "900 K": [0.018, 0.023, 0.2, 1.6]}}, "undoped_seebeck_coefficient_microvolt_per_K": {"600 K": -431, "900 K": -294}, "undoped_seebeck_coefficient_with_scattering_by_density_of_states_microvolt_per_K": {"600 K": -586, "900 K": -386}, "undoped_seebeck_coefficient_by_axis_microvolt_per_K": {"a": {"600 K": -377, "900 K": -252}, "c": {"600 K": -634, "900 K": -446}}, "undoped_conductivity_over_relaxation_time_1e18_per_ohm_m_s": {"600 K": 0.0042, "900 K": 0.075}, "undoped_conductivity_over_relaxation_time_by_axis_1e18_per_ohm_m_s": {"a": {"600 K": 0.0049, "900 K": 0.088}, "c": {"600 K": 0.0026, "900 K": 0.049}}, "undoped_carriers_of_each_sign_per_cm3": {"600 K": 1.7e+16, "900 K": 3.4e+17}, "fermi_level_below_the_valence_band_top_eV": {"300 K": [-0.07, -0.01, 0.08, 0.26], "600 K": [-0.22, -0.1, 0.03, 0.25], "900 K": [-0.39, -0.21, -0.03, 0.24]}, "conductivity_mass_in_electron_masses": {"300 K": [0.54, 0.57, 0.78, 1.1], "600 K": [0.81, 0.82, 0.91, 1.1], "900 K": [0.96, 0.96, 1.0, 1.1]}, "seebeck_mass_in_electron_masses": {"300 K": [0.74, 0.78, 1.0, 1.7], "600 K": [1.1, 1.1, 1.2, 1.6], "900 K": [1.3, 1.3, 1.3, 1.5]}, "highest_power_factor_over_relaxation_time_1e10_W_per_m_K2_s": {"300 K": 6.6, "600 K": 21, "900 K": 36}, "doping_at_that_power_factor_per_cm3": {"300 K": 1e+21, "600 K": 8e+20, "900 K": 8e+20}, "seebeck_coefficient_at_that_power_factor_microvolt_per_K": {"300 K": 53, "600 K": 102, "900 K": 135}, "with_a_coefficient_of_at_least_100_microvolt_per_K": {"highest_power_factor_over_relaxation_time_1e10_W_per_m_K2_s": {"300 K": 5.7}, "doping_at_that_power_factor_per_cm3": {"300 K": 1e+20}, "seebeck_coefficient_at_that_power_factor_microvolt_per_K": {"300 K": 114}}, "gap_of_these_bands_eV": 0.7}, "structure": {"cell": {"a": 4.172, "c": 20.421}, "sites": [["Mg", "3a", 0, 0, 0], ["Hg", "3a", 0, 0, 0.4888], ["Se", "3a", 0, 0, 0.8739], ["S", "3a", 0, 0, 0.3639]], "relaxed_in": "r²SCAN+rVV10", "starting_structure": "a calculated one from the Alexandria database"}, "ground_state": {"method": "r²SCAN+rVV10", "program": "dft", "energy_above_hull_meV_per_atom": 99, "magnetic_order": "none"}, "notes_on_the_results": {"notes": ["The undoped crystal's own electrons and holes change the coefficient by 10 μV/K or more up to 10¹⁸ per cm³ at 900 K, and the second set's often at heavier doping and lower temperature too. Those values hang on the gap, and on giving electrons and holes the same relaxation time. r²SCAN usually makes a gap too narrow. HSE06 gives these bands a gap of 1.12 eV.", "The bands have a gap of 0.70 eV, against a gap of 0.79 eV without spin–orbit coupling.", "Within 0.3 eV of their top, the valence bands have maxima at Γ (one valley) and at Γ (one valley, 0.16 eV lower).", "The undoped values hang on the gap, and the coefficient above all on the assumption that electrons and holes have the same relaxation time. At 600 K they hold only for a perfect crystal, since a real one's defects can outnumber so few carriers. At 300 K the gap is too wide for the sums to give them.", "The values without an axis are for grains of all orientations side by side. It can conduct under 5% as well along c as it does at best, so the coefficient there is of little use, and a few carriers of the other sign can set it.", "The highest power factor is sought among the dopings of 10¹⁷ to 10²¹ per cm³ that give the coefficient the carriers' own sign, and leave the Fermi level within 0.5 eV of the gap. At 300 K its coefficient is under 100 μV/K in size, so the carriers' own conduction of heat would leave a poor thermoelectric."]}, "run_times": {"this_property": ["r²SCAN single point, 2 runs (4 atoms): 7 s (108 k-points) and 9 s (392 k-points) on 4 vCPUs (AMD EPYC).", "r²SCAN single point with band energies, 3 runs (4 atoms, 256 k-points): from 5 s (bands at 15 k-points) to 17 s (bands at 150 k-points) on 4 vCPUs (AMD EPYC), summing to 30 s.", "r²SCAN+SOC single point with band energies, 4 runs (4 atoms, 196 k-points): from 16 s (bands at 12 k-points) to 22 s (bands at 56 k-points) on 4 vCPUs (AMD EPYC), summing to 79 s.", "BoltzTraP2, band interpolation and Boltzmann transport (4 atoms, 8 bands, 144 irreducible k-points): 16 s on 4 vCPUs (AMD EPYC).", "BoltzTraP2, band interpolation and search for valleys (4 atoms, 8 bands, 144 irreducible k-points): 11 s on 4 vCPUs (AMD EPYC).", "Together these used 10 vCPU-minutes."]}}